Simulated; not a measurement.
{"formula": "LaTe2", "space_group": "P4/nmm", "property": "Bader charges", "method": {"name": "r²SCAN+rVV10, with Bader's analysis of the density", "program": "our DFT code", "known_error": "In our tests on over 100 crystals, our DFT code's and VASP's mean charges of an element differed by 0.01 e in the median, and by about 0.3 e at most, in perchlorates, where our DFT code's match a calculation with all the electrons."}, "notes": ["Sites are numbered by element in the order of the structure's list, and are given only where an element's atoms differ by 0.05 e or more.", "A Bader charge is not an oxidation state: in a salt it's usually smaller, and in an alloy it also counts how the atoms share the space.", "Our own script averages the atoms' charges, and gives any maximum of the density on a bond between two like atoms of a non-metal or metalloid to those atoms.", "Electrons between the atoms, as in an electride, count as an atom's unless the density has a maximum there.", "The values leave out spin–orbit coupling.", "The remaining notes are on the crystal's structure and ground state.", "A measured crystal that otherwise matches it is reported with a distortion to a lower symmetry, which the calculated one lacks."], "structure": {"origin_choice": 2, "cell": {"a": 4.551, "c": 9.216}, "sites": [["La", "2c", 0.25, 0.25, 0.2731], ["Te", "2a", 0.75, 0.25, 0], ["Te", "2c", 0.25, 0.25, 0.6334]], "relaxed_in": "r²SCAN+rVV10", "starting_structure": "a calculated one from the Materials Project"}, "values": {"mean_charges_e": {"La": 1.71, "Te": -0.85}, "charges_of_unlike_sites_e": {"Te1": -0.56, "Te2": -1.15}, "mean_basin_volumes_Å3": {"La": 22.6, "Te": 36.4}}, "ground_state": {"method": "r²SCAN+rVV10", "program": "our DFT code", "energy_above_hull_meV_per_atom": 0, "magnetic_order": "none"}, "run_times": {"this_property": ["Our DFT code, r²SCAN+rVV10 single point with Bader charges (6 atoms, 486 k-points): 17 s on 4 vCPUs (AMD EPYC)."]}}